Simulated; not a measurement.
{"formula": "C15H13N3OS2", "space_group": "P-1", "property": "band gap", "method": {"name": "HSE06, without phonons or spin–orbit coupling, but for the values that name the coupling", "program": "dft", "known_error": "In our tests on crystals of molecules or rare-gas atoms, HSE06's gap was 2 to 4.6 eV narrower than our G₀W₀'s and 3.8 narrower than one measured band gap, though 0.3 above one edge of absorption."}, "notes": ["HSE06's band edges were sought on its k-mesh, at points where the ground state's bands lie at or near their edges, and where its own levels pointed to a narrower gap. So a place that symmetry doesn't fix is usually taken from those bands, and is only rough.", "Coordinates of k are in the reciprocal axes of the conventional cell."], "values": {"band_gap_eV": 4.07, "gap_type": "indirect", "valence_top_at": "near k = (0.22, 0.56, 0.25)", "conduction_bottom_at": "zone-boundary point k = (0.5, 0, −0.5)", "least_direct_gap_eV": 4.12, "least_direct_gap_at": "near k = (0.33, −0.27, 0.33)", "band_gap_with_spin_orbit_eV": 4.07}, "structure": {"cell": {"a": 8.117, "b": 8.987, "c": 10.934, "alpha": 73.78, "beta": 89.37, "gamma": 69.23}, "sites": [["C", "2i", 0.0339, 0.2305, 0.4723], ["C", "2i", 0.0413, 0.3022, 0.6717], ["C", "2i", 0.1085, 0.2474, 0.1302], ["C", "2i", 0.1073, 0.7377, 0.294], ["C", "2i", 0.1109, 0.2848, 0.5553], ["C", "2i", 0.1146, 0.8076, 0.4921], ["C", "2i", 0.1215, 0.1276, 0.0682], ["C", "2i", 0.1836, 0.7928, 0.3766], ["C", "2i", 0.2127, 0.5866, 0.9241], ["C", "2i", 0.2651, 0.3835, 0.6864], ["C", "2i", 0.2864, 0.0045, 0.0771], ["C", "2i", 0.3511, 0.4279, 0.9101], ["C", "2i", 0.4036, 0.127, 0.2061], ["C", "2i", 0.4295, 0.0038, 0.146], ["C", "2i", 0.4484, 0.8716, 0.7144], ["H", "2i", 0.007, 0.1336, 0.0152], ["H", "2i", 0.035, 0.5349, 0.83], ["H", "2i", 0.089, 0.218, 0.3835], ["H", "2i", 0.1615, 0.723, 0.2052], ["H", "2i", 0.1766, 0.8509, 0.555], ["H", "2i", 0.2988, 0.8249, 0.3508], ["H", "2i", 0.3025, 0.9093, 0.0301], ["H", "2i", 0.3047, 0.3242, 0.9366], ["H", "2i", 0.3194, 0.9401, 0.7406], ["H", "2i", 0.4727, 0.3982, 0.9687], ["H", "2i", 0.4543, 0.9305, 0.613], ["H", "2i", 0.4398, 0.0896, 0.8469], ["H", "2i", 0.4597, 0.7443, 0.7242], ["O", "2i", 0.2514, 0.6748, 0.9773], ["N", "2i", 0.0474, 0.6187, 0.8731], ["N", "2i", 0.1306, 0.36, 0.7428], ["N", "2i", 0.2452, 0.2475, 0.1974], ["S", "2i", 0.2968, 0.3396, 0.5399], ["S", "2i", 0.4158, 0.447, 0.7485]], "relaxed_in": "r²SCAN+rVV10", "starting_structure": "a measured one from the Crystallography Open Database"}, "ground_state": {"method": "r²SCAN+rVV10", "program": "dft", "energy_above_hull_meV_per_atom": 199, "band_gap_eV": 3.27, "magnetic_order": "none"}, "notes_on_the_results": {"notes": ["Spin–orbit coupling doesn't change the gap in r²SCAN on this structure, and so is taken not to change HSE06's."]}, "run_times": {"this_property": ["HSE06 single point with band energies (68 atoms, 8 k-points, bands at 7 k-points): 68 s on 32 vCPUs (Intel Xeon).", "r²SCAN single point, 2 runs (68 atoms): 11 s (18 k-points) and 60 s (60 k-points) on 16 vCPUs (Intel Xeon).", "r²SCAN single point with band energies, 3 runs (68 atoms, 18 k-points): from 18 s (bands at 15 k-points) to 50 s (bands at 95 k-points) on 16 vCPUs (Intel Xeon), summing to 1.9 min.", "r²SCAN+SOC single point with band energies (68 atoms, 18 k-points, with a search for the band edges over many further k-points): 38 s on 16 vCPUs (Intel Xeon).", "Together these used 95 vCPU-minutes.", "Of these, the runs added for a study of the band edges with spin–orbit coupling (methods run: r²SCAN, r²SCAN+SOC) used 59 vCPU-minutes.", "A calculation may also rest on runs that weren't added for it."]}}